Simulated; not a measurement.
{"series": "Reduction of W(V) with 2 × L, at a net charge of −1, to W(IV), with a proton for each electron", "what_changes": "the ligand L", "about": "These values are gathered from the members' own records, and the series may have further members that aren't given here. A pair of members is compared in the methods that have both. The methods disagree on it if two put it in opposite orders, each by more than any stated margin, and it's otherwise too close to tell if one is within that margin. Signs are counted likewise. A percentage is null where the mean size is within the margin. Agreement between methods doesn't show that they're right.", "quantities": [{"quantity": "standard potential against the hydrogen electrode, in V, with 12 outer waters", "methods_and_checks": ["Single points in def2-TZVPD and SMD water, with any CCSD(T) in a local approximation (DLPNO) and near its basis limit, on B3LYP-D4's structures and vibrations of the lowest forms that a learned potential proposed, at 25 °C. Any CCSD(T) has ωB97M-V's outer waters. All methods share their arrangements, which scatter by about 6 kJ/mol a solute, so small differences between members may be chance. Against 76 potentials that were measured, or follow from measured constants, ωB97M-V's values with 12 outer waters were 0.20 V off on average (34% of their mean size), with a mean error of +0.12. The other methods' average misses were: PBE0-D3(BJ) 0.19, r²SCAN-D4 0.31, CCSD(T) 0.08 (on 12). Between like-charged cases that differ only in the ion or the ligand, the 104 changes were off by 35% of their measured mean size, and 96% of the 83 of 0.2 V or more had the right sign. Within one oxidation state, the 46 changes were off by 14% of their measured mean size, and 100% of the 35 of 0.2 V or more had the right sign. The check of ωB97M-V, whose marks were 0.3 V, 50% and 85%, was passed."], "members": [{"member": "chloride", "note": "[WOCl₂(OH)₂(H₂O)]⁻ + H⁺ + e⁻ ⇌ [WCl₂(OH)₃(H₂O)]⁻.", "ωB97M-V": -0.4, "PBE0-D3(BJ)": -0.49, "r²SCAN-D4": -0.71}, {"member": "fluoride", "note": "[WOF₂(OH)₂]⁻ + H₂O + H⁺ + e⁻ ⇌ [WF₂(OH)₃(H₂O)]⁻.", "ωB97M-V": -0.79, "PBE0-D3(BJ)": -1.02, "r²SCAN-D4": -1.14}], "agreement": {"margin": 0.05, "all methods": {"on_each_member's_sign": {"agree": 2, "disagree": 0}, "on_each_pair's_order": {"agree": 1, "disagree": 0}}, "PBE0-D3(BJ) against ωB97M-V": {"on_each_member's_sign": {"agree": 2, "disagree": 0}, "on_each_pair's_order": {"agree": 1, "disagree": 0}, "mean_difference": -0.16, "mean_absolute_difference_as_percent_of_the_mean_size": 26.9, "mean_absolute_difference_in_changes_between_members_as_percent_of_their_mean_size": 35.9}, "r²SCAN-D4 against ωB97M-V": {"on_each_member's_sign": {"agree": 2, "disagree": 0}, "on_each_pair's_order": {"agree": 1, "disagree": 0}, "mean_difference": -0.33, "mean_absolute_difference_as_percent_of_the_mean_size": 55.5, "mean_absolute_difference_in_changes_between_members_as_percent_of_their_mean_size": 10.3}}}, {"quantity": "standard potential against the hydrogen electrode, in V, with no outer waters", "methods_and_checks": ["Single points in def2-TZVPD and SMD water, with any CCSD(T) in a local approximation (DLPNO) and near its basis limit, on B3LYP-D4's structures and vibrations of the lowest forms that a learned potential proposed, at 25 °C. Each species' form was chosen by ωB97M-V, allowing for outer waters, and so needn't be its lowest without them, or in another method. Against 76 potentials that were measured, or follow from measured constants, ωB97M-V's values with no outer waters were 0.47 V off on average (83% of their mean size), with a mean error of +0.43. The other methods' average misses were: PBE0-D3(BJ) 0.36, r²SCAN-D4 0.27, LC-ωPBE-D3(BJ) 0.44, CCSD(T) 0.29 (on 12). Between like-charged cases that differ only in the ion or the ligand, the 104 changes were off by 29% of their measured mean size, and 99% of the 83 of 0.2 V or more had the right sign. Within one oxidation state, the 46 changes were off by 18% of their measured mean size, and 100% of the 35 of 0.2 V or more had the right sign. The check of ωB97M-V, whose marks were 0.3 V, 50% and 85%, was missed."], "members": [{"member": "chloride", "note": "[WOCl₂(OH)₂(H₂O)]⁻ + H⁺ + e⁻ ⇌ [WCl₂(OH)₃(H₂O)]⁻.", "ωB97M-V": -0.61, "PBE0-D3(BJ)": -0.69, "r²SCAN-D4": -0.9, "LC-ωPBE-D3(BJ)": -0.57}, {"member": "fluoride", "note": "[WOF₂(OH)₂]⁻ + H₂O + H⁺ + e⁻ ⇌ [WF₂(OH)₃(H₂O)]⁻.", "ωB97M-V": -1.06, "PBE0-D3(BJ)": -1.19, "r²SCAN-D4": -1.35, "LC-ωPBE-D3(BJ)": -1.03}], "agreement": {"margin": 0.05, "all methods": {"on_each_member's_sign": {"agree": 2, "disagree": 0}, "on_each_pair's_order": {"agree": 1, "disagree": 0}}, "PBE0-D3(BJ) against ωB97M-V": {"on_each_member's_sign": {"agree": 2, "disagree": 0}, "on_each_pair's_order": {"agree": 1, "disagree": 0}, "mean_difference": -0.105, "mean_absolute_difference_as_percent_of_the_mean_size": 12.6, "mean_absolute_difference_in_changes_between_members_as_percent_of_their_mean_size": 11.1}, "r²SCAN-D4 against ωB97M-V": {"on_each_member's_sign": {"agree": 2, "disagree": 0}, "on_each_pair's_order": {"agree": 1, "disagree": 0}, "mean_difference": -0.29, "mean_absolute_difference_as_percent_of_the_mean_size": 34.7, "mean_absolute_difference_in_changes_between_members_as_percent_of_their_mean_size": 0.0}, "LC-ωPBE-D3(BJ) against ωB97M-V": {"on_each_member's_sign": {"agree": 2, "disagree": 0}, "on_each_pair's_order": {"agree": 1, "disagree": 0}, "mean_difference": 0.035, "mean_absolute_difference_as_percent_of_the_mean_size": 4.2, "mean_absolute_difference_in_changes_between_members_as_percent_of_their_mean_size": 2.2}}}]}